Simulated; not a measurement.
{"formula": "FeNiPd", "space_group": "I4mm", "property": "relaxed structure and formation energy", "method": {"name": "r²SCAN", "program": "dft", "known_error": "On magnetic metals in our tests, it missed measured formation enthalpies by 0.08 eV per atom and volumes by 2% on average. Its competing phases and elements may have used any of our builds. Put on one zero, their energies agreed within 0.13 meV per atom in nine of ten, but about one magnetic run in fifty ended in another state."}, "notes": ["A learned potential took the relaxation's first steps, and DFT finished it. No distortion of lower symmetry was looked for, except any that an order of spins or orbitals brings, so the crystal may be unstable against one.", "The hull is built from a list of measured and predicted phases of these elements, in the same method. Most of those were relaxed by a learned potential and then loosely by DFT, which in a few left the potential's cell as it was.", "In our tests the cohesive energies of 22 transition metals missed by 0.4 eV per atom on average, and a compound carries its elements' errors in proportion.", "The states at the Fermi level are averaged over about 0.1 eV.", "The formation energy is relative to ferromagnetic bcc Fe, ferromagnetic fcc Ni and fcc Pd (ferromagnetic in r²SCAN, unlike the real metal; the moments lower that metal by about 10 meV per Pd atom).", "Our list of phases has no other structure of this formula, so none was compared.", "r²SCAN puts the magnetic metals Cr, Fe and Co too low in energy beside many of their compounds, so one that has been made can seem unstable, most of all where that element is among its competing phases. In our tests, the formation energies of CoSb, Co₂P, Zr₂Co, HfCo₂, FeGe, FeSi and Cr₃Si lay about 0.1 to 0.2 eV per atom above measured ones, but those of Pt's alloys with Cr or Fe (CrPt₃, FePt, FePt₃ and Fe₃Pt) lay about as far below.", "r²SCAN can give a metal moments that are too large, or that the real one lacks, and can choose the wrong order."], "values": {"formation_energy_eV_per_atom": -0.071, "energy_above_hull_meV_per_atom": 70, "cohesive_energy_eV_per_atom": 4.54, "band_gap_eV": 0.0, "states_at_fermi_level_per_eV_per_atom": 0.65, "unenhanced_sommerfeld_coefficient_mJ_per_K2_per_mol_of_atoms": 1.52, "density_g_per_cm3": 9.7, "volume_Å3_per_atom": 12.61, "magnetic_order": "ferromagnetic", "kind_of_order_is_decided_in_this_method": true, "net_moment_μB_per_formula_unit": 4.12, "dimensions_of_bonding": 3, "is_polar": true, "nearest_neighbours_Å": {"Fe–Ni": 2.48, "Ni–Pd": 2.65}, "neighbours": {"Fe": "4 Ni at 2.48 Å, 4 Fe at 2.66 Å and 4 Pd at 2.66 Å [cuboctahedron]", "Ni": "4 Fe at 2.48 Å, 4 Pd at 2.65 Å and 4 Ni at 2.66 Å [cuboctahedron]", "Pd": "4 Ni at 2.65 Å, 4 Pd at 2.66 Å and 4 Fe at 2.66 Å [cuboctahedron]"}, "lowest_mixture_of_other_formulas": [{"formula": "FePd2", "space_group": "I4/mmm", "share_of_atoms": 0.5, "formation_energy_eV_per_atom": -0.161, "structure_is_from": "Alexandria"}, {"formula": "FeNi3", "space_group": "Pm-3m", "share_of_atoms": 0.333, "formation_energy_eV_per_atom": -0.13, "structure_is_from": "the Materials Project"}, {"formula": "FeNi", "space_group": "P4/mmm", "share_of_atoms": 0.167, "formation_energy_eV_per_atom": -0.105, "structure_is_from": "the Materials Project"}], "energy_above_that_mixture_meV_per_atom": 70}, "structure": {"cell": {"a": 2.657, "c": 10.713}, "sites": [["Fe", "2a", 0, 0, 0], ["Ni", "2a", 0, 0, 0.3495], ["Pd", "2a", 0, 0, 0.6755]], "relaxed_in": "r²SCAN", "before_relaxation": {"source": "a calculated one from the Alexandria database", "space_group": "I4mm", "cell": {"a": 2.683, "c": 10.746}, "sites": [["Fe", "2a", 0, 0, 0], ["Ni", "2a", 0, 0, 0.3508], ["Pd", "2a", 0, 0, 0.6748]]}}, "run_times": {"relaxation_and_ground_state": ["The learned potential PET-OMat, first guess at the structure, which DFT may not use (3 atoms): 8 s on 4 vCPUs (Intel Xeon).", "r²SCAN single point, 10 runs: from 5 s (3 atoms, 243 k-points, spin-polarised) to 24 s (6 atoms, 576 k-points, spin-polarised, light settings) on 4 vCPUs (AMD EPYC), summing to 2.0 min.", "r²SCAN single point, 2 runs (12 atoms, 288 k-points, spin-polarised, light settings): 9 to 14 s each on 16 vCPUs (AMD EPYC).", "r²SCAN relaxation (3 atoms, 1,125 k-points, spin-polarised, 5 steps): 17 s on 4 vCPUs (AMD EPYC).", "r²SCAN relaxation, 3 runs (spin-polarised): from 9 s (6 atoms, 484 k-points, 6 steps) to 20 s (3 atoms, 6,561 k-points, 6 steps) on 16 vCPUs (AMD EPYC), summing to 43 s.", "r²SCAN single point with band energies (3 atoms, 6,561 k-points, bands at 460 k-points, spin-polarised): 19 s on 16 vCPUs (AMD EPYC).", "Together these used 32 vCPU-minutes."]}}